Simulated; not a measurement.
{"material": "amorphous Al₁O₁.₀₉N₀.₂₇ on Ge", "family": "amorphous insulators on silicon, germanium and other cubic channels", "design": {"channel": "Ge", "host": "Al", "guest": null, "share": 0.3, "nitrogen": 0.2}, "what": "one periodic stack of amorphous Al₁O₁.₀₉N₀.₂₇ and Ge(001), with two interfaces", "formula": "Al67Ge88N21O85", "method": "A stack is periodic, with two abrupt interfaces on Ge(001), and has no native oxide, interlayer, hydrogen or fixed charge. The insulator has just enough extra anions to take the electrons of the faces' cut bonds. The insulator was melted and quenched between the faces by the learned potential PET-MAD, with every mass set to 25 u, under restraints that keep the channel whole, its back bonds free of anions, the anions apart and the film unpolarised. Then r²SCAN relaxed it for up to about eight steps at one k-point, with the channel's inner planes held, and lined up the two sides by the potentials at their atoms. The insulator's edges are medians over 6 cells of the glass alone, which PET-MAD quenched and r²SCAN relaxed. They are from PBE0 with 1/ε∞ of exact exchange, in one snapshot of PET-MAD's zero-point and 300 K vibrations. The channel's edges are HSE06's at r²SCAN's lattice, with the valence edge raised as spin–orbit coupling raises r²SCAN's. The code is our DFT code, but for the channel's lattice and spin–orbit shift and the glass's ε∞, which are VASP's.", "check_against_measurements": {"summary": "This method failed its check, against internal photoemission from one group on 12 channels and photoemission from seven groups on silicon. Between channels, a change in the insulator's conduction edge over the channel's valence edge was 0.68 eV off (root mean square), where 0.5 was allowed and predicting no change gives 0.70. A change of insulator was 0.69 eV off for electrons, against 0.64, and 0.87 for holes, against 0.92. Without silica, both were about twice as far off as predicting no change. Against internal photoemission, the conduction edges of insulators other than silica lay 0.5 eV too low on silicon, on average, and 0.5 eV too high on germanium. Barriers for holes were 0.7 eV too high on average, and Al₂O₃'s and HfO₂'s on silicon 0.9 to 2.3 eV too high. Nine of the alloy channels weren't compared, SiGe among them. The channel's gap, which the barrier for electrons subtracts, is unchecked, as are the density, the permittivity and the bonds.", "properties": {}}, "caveats": ["The potential feels no long-range field, and it sets where the ions near the interface end up, and so the interface's dipole. Melting eight pairs again in r²SCAN moved their mean barriers by up to 0.7 eV, and the standard errors leave that out.", "A stack has a gap if r²SCAN gives it over 0.3 eV at its one k-point. The others are averaged in, and the mean is unsound if they are the majority.", "By our own rule, a cell is partly crystallised if its cations' strongest Bragg peak is over half a perfect crystal's. Glassy ones have 0.15 to 0.4 of it, and some lie between.", "The hybrid's gaps of these glasses can miss those of real films by about 2 eV either way. Silica's is 9.9 eV against a measured 8.9 (Afanas'ev and Stesmans, 2000)."], "against_photoemission": "This very pair wasn't compared. In the check's Al₂O₃ on Ge, the insulator's conduction edge over the channel's valence edge is 0.58 eV above one group's measured value, and the barrier for holes is 0.48 eV above what follows from that group's gap of the insulator. Nitrogen moves the valence edge, and this design may miss by another amount.", "this_stack": {"electron_barrier_ev": null, "hole_barrier_ev": null, "r2scan_gap_at_one_k_point_ev": 0.025}, "mean_of_all_stacks": {"electron_barrier_ev": null, "hole_barrier_ev": null, "percent_with_a_gap": 40.0}, "partly_crystallised": false, "strongest_bragg_peak_of_the_cations": 0.209, "mean_atom_of_the_channel_faces": {"bonds_to_insulator_anions": 1.875, "bonds_to_insulator_cations": 0.125, "bonds_along_the_face": 0.0, "share_with_under_four_bonds": 0.125}, "largest_force_left_ev_angstrom": 0.144, "quench_ps": 13.8, "structure_from_learned_potential": {"lattice_angstrom": [[11.361, 0.0, 0.0], [0.0, 11.361, 0.0], [0.0, 0.0, 32.765]], "sites_fractional": [["Ge", 0.0544, 0.0231, 0.4405], ["Ge", 0.2466, 0.2444, 0.432], ["Ge", 0.0052, 0.5226, 0.4307], ["Ge", 0.2223, 0.7275, 0.4343], ["Ge", 0.5198, 0.0212, 0.4411], ["Ge", 0.7279, 0.2233, 0.429], ["Ge", 0.5078, 0.5158, 0.4316], ["Ge", 0.7324, 0.74, 0.4312], ["Ge", 0.1196, 0.3728, 0.3913], ["Ge", 0.3791, 0.1196, 0.3924], ["Ge", 0.1306, 0.8789, 0.3907], ["Ge", 0.3668, 0.6263, 0.3903], ["Ge", 0.6269, 0.3779, 0.3896], ["Ge", 0.8855, 0.1099, 0.3953], ["Ge", 0.6214, 0.8842, 0.3926], ["Ge", 0.8682, 0.6296, 0.3869], ["Ge", 0.9939, 0.2454, 0.3485], ["Ge", 0.2541, 0.0001, 0.347], ["Ge", 0.0006, 0.7556, 0.3472], ["Ge", 0.2465, 0.4973, 0.3473], ["Ge", 0.499, 0.2497, 0.3481], ["Ge", 0.7533, 0.9987, 0.3485], ["Ge", 0.4985, 0.7535, 0.3488], ["Ge", 0.7501, 0.4993, 0.3455], ["Ge", 0.125, 0.125, 0.3034], ["Ge", 0.375, 0.375, 0.3034], ["Ge", 0.125, 0.625, 0.3034], ["Ge", 0.375, 0.875, 0.3034], ["Ge", 0.625, 0.125, 0.3034], ["Ge", 0.875, 0.375, 0.3034], ["Ge", 0.625, 0.625, 0.3034], ["Ge", 0.875, 0.875, 0.3034], ["Ge", 0.0, 0.0, 0.26], ["Ge", 0.25, 0.25, 0.26], ["Ge", 0.0, 0.5, 0.26], ["Ge", 0.25, 0.75, 0.26], ["Ge", 0.5, 0.0, 0.26], ["Ge", 0.75, 0.25, 0.26], ["Ge", 0.5, 0.5, 0.26], ["Ge", 0.75, 0.75, 0.26], ["Ge", 0.125, 0.375, 0.2167], ["Ge", 0.375, 0.125, 0.2167], ["Ge", 0.125, 0.875, 0.2167], ["Ge", 0.375, 0.625, 0.2167], ["Ge", 0.625, 0.375, 0.2167], ["Ge", 0.875, 0.125, 0.2167], ["Ge", 0.625, 0.875, 0.2167], ["Ge", 0.875, 0.625, 0.2167], ["Ge", 0.0, 0.25, 0.1734], ["Ge", 0.25, 0.0, 0.1734], ["Ge", 0.0, 0.75, 0.1734], ["Ge", 0.25, 0.5, 0.1734], ["Ge", 0.5, 0.25, 0.1734], ["Ge", 0.75, 0.0, 0.1734], ["Ge", 0.5, 0.75, 0.1734], ["Ge", 0.75, 0.5, 0.1734], ["Ge", 0.125, 0.125, 0.13], ["Ge", 0.375, 0.375, 0.13], ["Ge", 0.125, 0.625, 0.13], ["Ge", 0.375, 0.875, 0.13], ["Ge", 0.625, 0.125, 0.13], ["Ge", 0.875, 0.375, 0.13], ["Ge", 0.625, 0.625, 0.13], ["Ge", 0.875, 0.875, 0.13], ["Ge", 0.995, 0.0091, 0.0873], ["Ge", 0.2651, 0.2343, 0.0889], ["Ge", 0.0113, 0.4941, 0.0844], ["Ge", 0.2513, 0.7499, 0.0851], ["Ge", 0.5029, 0.999, 0.085], ["Ge", 0.7532, 0.2503, 0.0851], ["Ge", 0.5001, 0.5023, 0.0866], ["Ge", 0.7619, 0.7412, 0.0888], ["Ge", 0.1543, 0.3617, 0.0458], ["Ge", 0.3982, 0.1374, 0.0393], ["Ge", 0.1316, 0.8937, 0.0484], ["Ge", 0.3865, 0.6325, 0.0402], ["Ge", 0.6227, 0.3725, 0.0447], ["Ge", 0.8841, 0.1349, 0.0382], ["Ge", 0.6418, 0.8716, 0.0484], ["Ge", 0.8989, 0.6368, 0.0432], ["Ge", 0.0546, 0.2286, 0.9955], ["Ge", 0.2549, 0.0129, 0.0025], ["Ge", 0.0001, 0.7994, 0.0006], ["Ge", 0.3053, 0.4625, 0.0024], ["Ge", 0.5254, 0.2586, 0.9867], ["Ge", 0.7709, 0.98, 0.0028], ["Ge", 0.5438, 0.736, 0.9998], ["Ge", 0.7484, 0.5178, 0.0109], ["Al", 0.9568, 0.9504, 0.6854], ["Al", 0.2261, 0.8516, 0.9277], ["O", 0.7176, 0.6641, 0.6177], ["Al", 0.8388, 0.1456, 0.509], ["Al", 0.655, 0.0024, 0.8616], ["Al", 0.1421, 0.1788, 0.5158], ["Al", 0.2282, 0.3472, 0.6458], ["Al", 0.5644, 0.6917, 0.9009], ["O", 0.682, 0.1589, 0.8704], ["Al", 0.8231, 0.4097, 0.502], ["Al", 0.5951, 0.2781, 0.6543], ["Al", 0.8546, 0.6387, 0.5077], ["Al", 0.1845, 0.4697, 0.8095], ["N", 0.0949, 0.8811, 0.6735], ["O", 0.4166, 0.3877, 0.969], ["O", 0.652, 0.2896, 0.6065], ["Al", 0.9065, 0.401, 0.8434], ["O", 0.9825, 0.6768, 0.6311], ["Al", 0.1658, 0.4002, 0.9223], ["O", 0.8989, 0.9466, 0.5498], ["O", 0.2376, 0.3158, 0.8141], ["O", 0.0817, 0.8543, 0.8332], ["Al", 0.5711, 0.8117, 0.7319], ["Al", 0.181, 0.7345, 0.8286], ["Al", 0.4443, 0.4283, 0.914], ["O", 0.5777, 0.7073, 0.6904], ["Al", 0.3136, 0.5989, 0.8784], ["N", 0.243, 0.9862, 0.8951], ["Al", 0.1073, 0.7243, 0.6616], ["Al", 0.6553, 0.766, 0.5826], ["O", 0.5363, 0.7913, 0.947], ["O", 0.8893, 0.6971, 0.5537], ["Al", 0.4762, 0.7673, 0.6539], ["O", 0.5975, 0.1573, 0.4472], ["O", 0.0264, 0.9325, 0.4818], ["Al", 0.3832, 0.9942, 0.8661], ["Al", 0.9678, 0.2504, 0.6647], ["Al", 0.7846, 0.7567, 0.8823], ["Al", 0.0779, 0.2499, 0.8173], ["O", 0.5662, 0.6751, 0.5463], ["O", 0.0617, 0.6308, 0.8143], ["O", 0.0987, 0.593, 0.5452], ["Al", 0.0511, 0.9431, 0.5348], ["N", 0.7047, 0.834, 0.7645], ["N", 0.475, 0.7664, 0.774], ["N", 0.4575, 0.6307, 0.6235], ["Al", 0.2685, 0.937, 0.5717], ["O", 0.5793, 0.0127, 0.8107], ["Al", 0.342, 0.8601, 0.772], ["Al", 0.0021, 0.2919, 0.5627], ["Al", 0.7541, 0.4134, 0.6981], ["Al", 0.6916, 0.4656, 0.797], ["O", 0.3022, 0.2364, 0.6233], ["O", 0.6752, 0.3419, 0.828], ["Al", 0.1371, 0.1084, 0.9058], ["Al", 0.3078, 0.5678, 0.6337], ["O", 0.9382, 0.7011, 0.7555], ["O", 0.1145, 0.6198, 0.4485], ["O", 0.0602, 0.404, 0.8374], ["Al", 0.2464, 0.9127, 0.6667], ["Al", 0.8461, 0.8175, 0.7382], ["Al", 0.6956, 0.912, 0.6603], ["O", 0.8466, 0.4157, 0.8919], ["O", 0.9091, 0.3573, 0.7024], ["Al", 0.3882, 0.1158, 0.6173], ["Al", 0.4252, 0.6798, 0.5704], ["O", 0.4296, 0.0537, 0.5698], ["O", 0.653, 0.0221, 0.9705], ["O", 0.6289, 0.6087, 0.9915], ["O", 0.5177, 0.9934, 0.8932], ["O", 0.9261, 0.5101, 0.4793], ["O", 0.5851, 0.848, 0.6252], ["Al", 0.6182, 0.5838, 0.6563], ["Al", 0.7198, 0.9863, 0.7843], ["Al", 0.7933, 0.8995, 0.5089], ["Al", 0.5936, 0.5895, 0.5028], ["N", 0.8787, 0.8874, 0.9778], ["Al", 0.9067, 0.651, 0.8068], ["O", 0.7917, 0.0035, 0.8322], ["Al", 0.9587, 0.8978, 0.9274], ["N", 0.8132, 0.458, 0.9671], ["Al", 0.2546, 0.5246, 0.7209], ["Al", 0.0258, 0.6999, 0.5781], ["N", 0.1518, 0.1425, 0.4594], ["Al", 0.0659, 0.6809, 0.912], ["O", 0.9344, 0.7651, 0.8969], ["N", 0.6706, 0.9012, 0.5502], ["Al", 0.9248, 0.1165, 0.7451], ["N", 0.7089, 0.6375, 0.906], ["O", 0.492, 0.1462, 0.6605], ["N", 0.1314, 0.4777, 0.755], ["O", 0.7894, 0.7277, 0.8291], ["O", 0.9852, 0.1676, 0.5247], ["Al", 0.7909, 0.1641, 0.8283], ["N", 0.214, 0.7201, 0.8903], ["O", 0.4871, 0.9659, 0.4885], ["Al", 0.6762, 0.2379, 0.744], ["O", 0.6085, 0.6406, 0.4489], ["N", 0.8302, 0.8286, 0.6811], ["Al", 0.774, 0.0044, 0.5784], ["O", 0.1125, 0.3068, 0.6802], ["O", 0.0329, 0.228, 0.7628], ["O", 0.0464, 0.5235, 0.9146], ["O", 0.3856, 0.1277, 0.8352], ["O", 0.7714, 0.0107, 0.6301], ["O", 0.149, 0.6435, 0.7046], ["O", 0.0352, 0.3147, 0.9487], ["Al", 0.4554, 0.0868, 0.7875], ["O", 0.8626, 0.3609, 0.5491], ["O", 0.843, 0.5055, 0.809], ["O", 0.705, 0.2506, 0.6912], ["O", 0.3865, 0.5381, 0.744], ["O", 0.9257, 0.956, 0.742], ["Al", 0.05, 0.3584, 0.7294], ["N", 0.8014, 0.7637, 0.4789], ["O", 0.9161, 0.2481, 0.834], ["O", 0.2116, 0.7626, 0.7723], ["O", 0.1774, 0.0427, 0.5425], ["O", 0.3138, 0.9119, 0.8244], ["O", 0.1961, 0.4845, 0.9674], ["N", 0.1447, 0.3287, 0.5376], ["O", 0.2225, 0.4592, 0.6064], ["O", 0.3125, 0.9042, 0.9703], ["O", 0.2854, 0.9915, 0.6233], ["O", 0.0038, 0.0356, 0.9136], ["Al", 0.1984, 0.4726, 0.5544], ["O", 0.2887, 0.453, 0.8955], ["Al", 0.624, 0.7417, 0.808], ["O", 0.2645, 0.7622, 0.4833], ["O", 0.5898, 0.5818, 0.8008], ["O", 0.3148, 0.596, 0.546], ["Al", 0.5081, 0.9473, 0.5417], ["O", 0.2074, 0.2511, 0.9005], ["O", 0.6056, 0.3965, 0.9137], ["O", 0.5348, 0.1729, 0.7484], ["N", 0.778, 0.1386, 0.7696], ["O", 0.1219, 0.1184, 0.8422], ["O", 0.489, 0.4882, 0.4841], ["O", 0.2225, 0.6943, 0.6284], ["N", 0.299, 0.5908, 0.8232], ["Al", 0.4283, 0.6129, 0.7863], ["Al", 0.4871, 0.0642, 0.7091], ["O", 0.4524, 0.5867, 0.9041], ["O", 0.7954, 0.2754, 0.477], ["O", 0.9518, 0.112, 0.6904], ["O", 0.6038, 0.4333, 0.6691], ["O", 0.2968, 0.4628, 0.6744], ["Al", 0.6042, 0.2928, 0.8721], ["O", 0.7925, 0.029, 0.4794], ["O", 0.157, 0.1198, 0.9736], ["Al", 0.0958, 0.6591, 0.7562], ["O", 0.5948, 0.9495, 0.7008], ["Al", 0.8376, 0.6826, 0.6534], ["O", 0.7327, 0.5311, 0.511], ["Al", 0.1678, 0.9707, 0.8428], ["Al", 0.6016, 0.9286, 0.9329], ["Al", 0.7899, 0.2678, 0.5889], ["O", 0.7776, 0.5629, 0.6814], ["Al", 0.7281, 0.4902, 0.9198], ["O", 0.5639, 0.7772, 0.8565], ["Al", 0.2066, 0.7047, 0.5288], ["O", 0.3926, 0.8339, 0.5592], ["O", 0.4486, 0.3098, 0.876], ["Al", 0.3123, 0.2572, 0.8563], ["N", 0.3818, 0.0026, 0.7465], ["O", 0.7637, 0.1448, 0.5555], ["Al", 0.9368, 0.4308, 0.9361], ["N", 0.9376, 0.2581, 0.6121], ["N", 0.0838, 0.7974, 0.9528], ["N", 0.1336, 0.822, 0.5599], ["O", 0.3719, 0.8413, 0.6813], ["O", 0.7234, 0.8995, 0.8996], ["O", 0.7003, 0.3944, 0.7496]]}, "structure_after_r2scan": {"lattice_angstrom": [[11.361, 0.0, 0.0], [0.0, 11.361, 0.0], [0.0, 0.0, 32.765]], "sites_fractional": [["Ge", 0.0389, 0.0216, 0.4389], ["Ge", 0.2209, 0.2291, 0.4231], ["Ge", 0.998, 0.5299, 0.4313], ["Ge", 0.2165, 0.7326, 0.4338], ["Ge", 0.5175, 0.0214, 0.4401], ["Ge", 0.7205, 0.2255, 0.4276], ["Ge", 0.5038, 0.519, 0.4288], ["Ge", 0.7272, 0.7396, 0.43], ["Ge", 0.1136, 0.385, 0.3906], ["Ge", 0.3769, 0.1181, 0.3912], ["Ge", 0.1243, 0.8814, 0.3903], ["Ge", 0.3619, 0.6309, 0.39], ["Ge", 0.6235, 0.38, 0.3886], ["Ge", 0.8777, 0.1132, 0.3947], ["Ge", 0.6197, 0.8853, 0.3921], ["Ge", 0.8629, 0.6312, 0.3861], ["Ge", 0.9939, 0.2443, 0.3485], ["Ge", 0.2499, 0.9982, 0.346], ["Ge", 0.9995, 0.7545, 0.3467], ["Ge", 0.2472, 0.5001, 0.3465], ["Ge", 0.4975, 0.2493, 0.3472], ["Ge", 0.7516, 0.9986, 0.3475], ["Ge", 0.4979, 0.7537, 0.3482], ["Ge", 0.7489, 0.4984, 0.3447], ["Ge", 0.125, 0.125, 0.3034], ["Ge", 0.375, 0.375, 0.3034], ["Ge", 0.125, 0.625, 0.3034], ["Ge", 0.375, 0.875, 0.3034], ["Ge", 0.625, 0.125, 0.3034], ["Ge", 0.875, 0.375, 0.3034], ["Ge", 0.625, 0.625, 0.3034], ["Ge", 0.875, 0.875, 0.3034], ["Ge", 0.0, 0.0, 0.26], ["Ge", 0.25, 0.25, 0.26], ["Ge", 0.0, 0.5, 0.26], ["Ge", 0.25, 0.75, 0.26], ["Ge", 0.5, 0.0, 0.26], ["Ge", 0.75, 0.25, 0.26], ["Ge", 0.5, 0.5, 0.26], ["Ge", 0.75, 0.75, 0.26], ["Ge", 0.125, 0.375, 0.2167], ["Ge", 0.375, 0.125, 0.2167], ["Ge", 0.125, 0.875, 0.2167], ["Ge", 0.375, 0.625, 0.2167], ["Ge", 0.625, 0.375, 0.2167], ["Ge", 0.875, 0.125, 0.2167], ["Ge", 0.625, 0.875, 0.2167], ["Ge", 0.875, 0.625, 0.2167], ["Ge", 0.0, 0.25, 0.1734], ["Ge", 0.25, 0.0, 0.1734], ["Ge", 0.0, 0.75, 0.1734], ["Ge", 0.25, 0.5, 0.1734], ["Ge", 0.5, 0.25, 0.1734], ["Ge", 0.75, 0.0, 0.1734], ["Ge", 0.5, 0.75, 0.1734], ["Ge", 0.75, 0.5, 0.1734], ["Ge", 0.125, 0.125, 0.13], ["Ge", 0.375, 0.375, 0.13], ["Ge", 0.125, 0.625, 0.13], ["Ge", 0.375, 0.875, 0.13], ["Ge", 0.625, 0.125, 0.13], ["Ge", 0.875, 0.375, 0.13], ["Ge", 0.625, 0.625, 0.13], ["Ge", 0.875, 0.875, 0.13], ["Ge", 0.9919, 0.0096, 0.0874], ["Ge", 0.2618, 0.2349, 0.0886], ["Ge", 0.0084, 0.4947, 0.085], ["Ge", 0.2484, 0.75, 0.0857], ["Ge", 0.5002, 0.9992, 0.0856], ["Ge", 0.75, 0.2517, 0.0855], ["Ge", 0.4973, 0.5033, 0.0865], ["Ge", 0.7593, 0.742, 0.0886], ["Ge", 0.1432, 0.3579, 0.0461], ["Ge", 0.392, 0.1329, 0.039], ["Ge", 0.1222, 0.8871, 0.0484], ["Ge", 0.3751, 0.6272, 0.0396], ["Ge", 0.6126, 0.3668, 0.0449], ["Ge", 0.8725, 0.1296, 0.0379], ["Ge", 0.6322, 0.8676, 0.0483], ["Ge", 0.89, 0.6307, 0.0424], ["Ge", 0.0432, 0.2232, 0.997], ["Ge", 0.2439, 0.007, 0.0034], ["Ge", 0.9874, 0.7937, 0.0014], ["Ge", 0.2899, 0.4572, 0.0022], ["Ge", 0.5144, 0.2543, 0.9869], ["Ge", 0.7575, 0.9743, 0.0022], ["Ge", 0.5322, 0.7294, 0.0008], ["Ge", 0.7369, 0.5129, 0.0104], ["Al", 0.9414, 0.9431, 0.6843], ["Al", 0.209, 0.8438, 0.927], ["O", 0.7004, 0.6499, 0.616], ["Al", 0.8235, 0.1438, 0.5076], ["Al", 0.6343, 0.9908, 0.86], ["Al", 0.1236, 0.1858, 0.514], ["Al", 0.2078, 0.3521, 0.6431], ["Al", 0.5431, 0.6821, 0.9015], ["O", 0.6587, 0.1454, 0.8701], ["Al", 0.8129, 0.4092, 0.5009], ["Al", 0.5685, 0.2673, 0.6515], ["Al", 0.8433, 0.6386, 0.5073], ["Al", 0.1631, 0.4542, 0.809], ["N", 0.079, 0.8764, 0.6723], ["O", 0.4033, 0.381, 0.9696], ["O", 0.6277, 0.279, 0.604], ["Al", 0.8854, 0.3851, 0.8414], ["O", 0.967, 0.6698, 0.6291], ["Al", 0.1476, 0.389, 0.9222], ["O", 0.8853, 0.9482, 0.5477], ["O", 0.2159, 0.3006, 0.813], ["O", 0.0607, 0.8381, 0.8321], ["Al", 0.557, 0.7964, 0.7308], ["Al", 0.159, 0.717, 0.8282], ["Al", 0.4247, 0.4165, 0.9135], ["O", 0.5537, 0.6978, 0.6882], ["Al", 0.2938, 0.5867, 0.8785], ["N", 0.2223, 0.9757, 0.8931], ["Al", 0.08, 0.7197, 0.6637], ["Al", 0.6516, 0.7578, 0.5798], ["O", 0.5209, 0.7817, 0.9473], ["O", 0.8613, 0.7016, 0.5544], ["Al", 0.4677, 0.7722, 0.6498], ["O", 0.5884, 0.1612, 0.4448], ["O", 0.014, 0.9308, 0.4802], ["Al", 0.363, 0.982, 0.8642], ["Al", 0.9488, 0.2421, 0.6631], ["Al", 0.7685, 0.7485, 0.8816], ["Al", 0.0558, 0.2349, 0.8155], ["O", 0.5541, 0.6714, 0.5442], ["O", 0.0387, 0.6141, 0.8139], ["O", 0.0756, 0.6001, 0.5431], ["Al", 0.0371, 0.9471, 0.5331], ["N", 0.687, 0.8175, 0.7644], ["N", 0.4558, 0.7485, 0.7719], ["N", 0.4386, 0.6334, 0.6208], ["Al", 0.2595, 0.9456, 0.5653], ["O", 0.5581, 0.9981, 0.8092], ["Al", 0.3189, 0.8395, 0.7721], ["Al", 0.9824, 0.2919, 0.5625], ["Al", 0.7305, 0.4002, 0.6959], ["Al", 0.6698, 0.4462, 0.7945], ["O", 0.2869, 0.2448, 0.6197], ["O", 0.6574, 0.3213, 0.8261], ["Al", 0.1142, 0.0974, 0.9001], ["Al", 0.2899, 0.5773, 0.634], ["O", 0.917, 0.687, 0.7549], ["O", 0.1072, 0.6264, 0.4489], ["O", 0.0386, 0.3882, 0.8366], ["Al", 0.2272, 0.8817, 0.6528], ["Al", 0.8287, 0.8059, 0.737], ["Al", 0.6864, 0.9047, 0.6591], ["O", 0.8285, 0.4045, 0.8903], ["O", 0.8868, 0.3455, 0.7015], ["Al", 0.359, 0.1131, 0.615], ["Al", 0.4112, 0.6789, 0.5671], ["O", 0.4072, 0.0494, 0.5671], ["O", 0.639, 0.0125, 0.9694], ["O", 0.6181, 0.6038, 0.9909], ["O", 0.4966, 0.9781, 0.8919], ["O", 0.9183, 0.5105, 0.4792], ["O", 0.5838, 0.8409, 0.6224], ["Al", 0.597, 0.5745, 0.654], ["Al", 0.6986, 0.9731, 0.7824], ["Al", 0.7802, 0.8992, 0.507], ["Al", 0.5831, 0.5877, 0.5007], ["N", 0.8648, 0.8792, 0.9786], ["Al", 0.8847, 0.6342, 0.8055], ["O", 0.7686, 0.9949, 0.8302], ["Al", 0.9435, 0.8886, 0.9283], ["N", 0.7949, 0.4519, 0.9653], ["Al", 0.2334, 0.5127, 0.7201], ["Al", 0.0025, 0.7073, 0.5761], ["N", 0.1311, 0.148, 0.4573], ["Al", 0.0486, 0.6709, 0.9123], ["O", 0.9159, 0.7562, 0.8979], ["N", 0.6584, 0.8981, 0.5482], ["Al", 0.9011, 0.1073, 0.7433], ["N", 0.6908, 0.6281, 0.9058], ["O", 0.4652, 0.131, 0.6573], ["N", 0.1111, 0.4649, 0.7544], ["O", 0.7696, 0.7102, 0.8294], ["O", 0.9688, 0.1695, 0.5233], ["Al", 0.7614, 0.1578, 0.8253], ["N", 0.1953, 0.7095, 0.8899], ["O", 0.4792, 0.9686, 0.4873], ["Al", 0.647, 0.2192, 0.7394], ["O", 0.6013, 0.6432, 0.4474], ["N", 0.8155, 0.8157, 0.6798], ["Al", 0.7603, 0.002, 0.5773], ["O", 0.0933, 0.3051, 0.6778], ["O", 0.0114, 0.2167, 0.7612], ["O", 0.0285, 0.5135, 0.9145], ["O", 0.3647, 0.1141, 0.8325], ["O", 0.763, 0.0033, 0.6291], ["O", 0.1227, 0.6291, 0.7038], ["O", 0.0193, 0.3063, 0.9496], ["Al", 0.4362, 0.0704, 0.7846], ["O", 0.8428, 0.3602, 0.5486], ["O", 0.8203, 0.4885, 0.8068], ["O", 0.6808, 0.239, 0.6874], ["O", 0.3649, 0.5226, 0.7441], ["O", 0.9047, 0.9462, 0.7405], ["Al", 0.029, 0.3476, 0.728], ["N", 0.7968, 0.7635, 0.4775], ["O", 0.893, 0.2327, 0.832], ["O", 0.1902, 0.7436, 0.7717], ["O", 0.1636, 0.0468, 0.5371], ["O", 0.2943, 0.894, 0.8239], ["O", 0.1818, 0.4761, 0.9665], ["N", 0.1244, 0.3337, 0.5375], ["O", 0.1947, 0.4751, 0.6065], ["O", 0.2959, 0.8998, 0.9691], ["O", 0.25, 0.9939, 0.6168], ["O", 0.9857, 0.0279, 0.9152], ["Al", 0.1748, 0.4789, 0.5537], ["O", 0.2709, 0.4404, 0.8956], ["Al", 0.6065, 0.7233, 0.8072], ["O", 0.2552, 0.7692, 0.483], ["O", 0.5696, 0.5634, 0.8004], ["O", 0.2935, 0.5991, 0.5444], ["Al", 0.4968, 0.9451, 0.5406], ["O", 0.1856, 0.2391, 0.8986], ["O", 0.5866, 0.387, 0.9111], ["O", 0.5073, 0.1518, 0.7438], ["N", 0.7522, 0.1264, 0.7667], ["O", 0.0985, 0.1019, 0.8405], ["O", 0.4806, 0.487, 0.4808], ["O", 0.217, 0.7178, 0.6366], ["N", 0.2775, 0.5748, 0.8234], ["Al", 0.4073, 0.5954, 0.7868], ["Al", 0.4539, 0.029, 0.7022], ["O", 0.4329, 0.5757, 0.9048], ["O", 0.7854, 0.2754, 0.4757], ["O", 0.9323, 0.1042, 0.6891], ["O", 0.5797, 0.4237, 0.6662], ["O", 0.2802, 0.4646, 0.6723], ["Al", 0.5825, 0.2787, 0.871], ["O", 0.7789, 0.0281, 0.4772], ["O", 0.1452, 0.1153, 0.9776], ["Al", 0.073, 0.6406, 0.756], ["O", 0.5836, 0.935, 0.7001], ["Al", 0.8192, 0.6687, 0.6521], ["O", 0.7225, 0.5311, 0.5086], ["Al", 0.1484, 0.9534, 0.8407], ["Al", 0.5832, 0.9201, 0.9323], ["Al", 0.7685, 0.2641, 0.5876], ["O", 0.7562, 0.5507, 0.6805], ["Al", 0.7099, 0.4773, 0.9179], ["O", 0.5434, 0.7576, 0.8552], ["Al", 0.188, 0.7093, 0.5268], ["O", 0.3794, 0.8329, 0.5562], ["O", 0.4276, 0.2954, 0.8759], ["Al", 0.2927, 0.2438, 0.8548], ["N", 0.3622, 0.9774, 0.7465], ["O", 0.7468, 0.1414, 0.5537], ["Al", 0.9191, 0.419, 0.9346], ["N", 0.916, 0.2534, 0.6108], ["N", 0.0687, 0.7881, 0.953], ["N", 0.1165, 0.8249, 0.5584], ["O", 0.375, 0.8797, 0.6702], ["O", 0.7021, 0.8872, 0.8981], ["O", 0.6722, 0.3771, 0.7469]]}, "definitions": "The barrier for holes is the channel's valence edge less the insulator's, and that for electrons is the insulator's conduction edge less the channel's. By our own rule, the glass's valence edge passes over one filled level for every 20 anions, which in oxides usually puts it 0.2 to 0.7 eV under the highest, and with nitrogen can put it further. Its conduction edge passes over up to as many empty levels that are spread over fewer than ten atoms.", "notes_on_the_results": {"why_null": "Most of this design's stacks have no gap, so charge can cross their interfaces and pin the line-up. The mean barriers are left null, as are those of each stack with no gap."}, "run_times": ["r²SCAN and HSE06 on the channel's crystal in our DFT code (8 atoms): 44 s on 16 vCPUs (Intel Xeon).", "melt, quench and vibrations of the glass with PET-MAD, 6 runs (130 atoms): 1,934 to 3,005 s each on 4 vCPUs (AMD EPYC).", "r²SCAN relaxation of the glass in our DFT code, 6 runs (130 atoms): 76 to 394 s each on 16 vCPUs (AMD EPYC, Intel Xeon).", "levels of the glass in our DFT code, once with HSE06 and twice with dielectric-dependent PBE0, 6 runs (130 atoms): 138 to 437 s each on 16 vCPUs (AMD EPYC, Intel Xeon).", "melt and quench of the insulator on the channel with PET-MAD, 10 runs (261 atoms): 584 to 1,593 s each on 16 vCPUs (AMD EPYC, Intel Xeon).", "r²SCAN relaxation of the stack in our DFT code, 10 runs (261 atoms): 193 to 522 s each on 16 vCPUs (AMD EPYC, Intel Xeon)."]}